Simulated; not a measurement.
{"material": "Sr₅Si₃ on AlGaAs₂(001)", "family": "metallic compounds on III–V and II–VI semiconductors", "design": {"semiconductor": "AlGaAs2", "face": "(001)", "contact": "Sr5Si3"}, "name": "Sr₅Si₃ on AlGaAs₂(001)", "semiconductor": "AlGaAs2", "semiconductor_face": "(001)", "contact": "Sr5Si3", "contact_structure": "relaxed from COD 8101453", "contact_space_group": "I4/mcm", "spin": "none, so any magnetic order is left out", "terminating_element": null, "segregated_element": null, "method": "Periodic cells of alternating semiconductor and contact, each with two interfaces and its own orientation of the contact, which takes the strain. The learned potential PET-MAD chose each cell's endings and arrangement. Our DFT code then relaxed all but the semiconductor's middle in r²SCAN (PAW, 480 eV). A barrier joins r²SCAN's Fermi level to the bulk's HSE06 band edges through the electrostatic potential in that middle, with spin–orbit coupling in the valence edge. It and the interface energy are means of the cell's two interfaces. The interface energy is against the bulk semiconductor and the strained contact, whose strain energy is the learned potential's, at the chemical potentials given, which are in the middle of any range that is left free, and against the pure element for any added atoms. That with no reservoir has each cell at the potentials that favour it least, of those that the two crystals allow with the difference between the two mixed elements held as given. A relaxation has settled once its forces are under 0.12 eV/Å and the next step promises under 0.03 eV, or once they are under 0.35 eV/Å and two steps have gained under 0.03 eV.", "check_against_measurements": {"summary": "This method failed its comparison with measurements on such contacts. Against 47 published barriers of cleanly laid contacts on III–V crystals, nearly all pure metals and two on an antimony-covered face, it was 0.30 eV off (root mean square), and 0.19 eV too low on average. The difference between two contacts on one crystal was 0.22 eV off, which is worse than the 0.17 eV of predicting none, though the difference between two semiconductors under one metal did beat that. These compounds, the ordered alloys and interface energies are unchecked. So these values are this method's, and aren't known to be a real contact's.", "properties": {}}, "notes": ["arsenic's chemical potential is against its layers as r²SCAN relaxed them, which lie much further apart than in grey arsenic", "every interface is clean and at 0 K; the search lets the outer 3 to 4 Å of each crystal mix, which for a reactive metal can take up most or all of the contact, as that may be only 11 Å thick", "the search is short and can miss the lowest arrangement, and the barriers have no image lowering or band bending", "the k-mesh is shifted to leave out the zone's centre, so states at a band's very edge aren't sampled; a negative barrier means that the Fermi level lies in the band, and its size is rough", "VASP supplied the band edges' small steps from the k-mesh to the true extrema, and the spin–orbit shift", "the two mixed elements' chemical potentials differ as the energies of formation of AlAs and GaAs do, or as nearly as the contact allows", "AlGaAs₂ is an ordered crystal, which stands for the alloy with equal parts", "a parent compound's calculated gap is 0.2 to 0.4 eV too narrow, so this crystal's is probably narrower than the real alloy's"], "caution": "Some of these results are doubtful; see the notes after them.", "electron_barrier_eV": 1.0, "hole_barrier_eV": 0.74, "hse06_band_gap_eV": 1.74, "interface_energy_J_per_m2": -0.92, "interface_energy_with_no_reservoir_J_per_m2": -0.35, "values_are": "means over the cells", "cells_without_a_result": 0, "barrier_standard_error_eV": 0.15, "barrier_standard_error_is": "from the difference between a cell's two interfaces", "chemical_potentials_against_the_elements_eV": {"Al": -0.79, "Ga": -0.45, "As": -0.45, "Sr": -0.39, "Si": -0.65}, "cells": [{"contact_face": "(001)", "contact_strains_percent": [-0.8, -0.8], "area_angstrom2": 64.5, "formula": "Al16As36Ga16Si10Sr24", "electron_barrier_eV": 1.0, "hole_barrier_eV": 0.74, "interface_energy_J_per_m2": -0.92, "rough_electron_barriers_at_the_semiconductors_upper_and_lower_faces_from_the_field_in_its_middle_eV": [1.15, 0.85], "depth_of_the_deepest_atom_whose_bonding_differs_from_the_bulks_angstrom": 4.3, "k_mesh": [4, 4, 1], "largest_force_eV_per_angstrom": 0.05, "relaxation_settled": true, "thickest_mixed_layer_angstrom": 3.3, "contact_atoms": 34, "contact_atoms_over_3.6_angstrom_from_the_semiconductors": 20, "structure_from_the_learned_potential": {"lattice_angstrom": [[8.029, 0.0, 0.0], [0.0, 8.029, 0.0], [-0.779, 0.435, 40.864]], "species": ["Sr", "Si", "Si", "Si", "Si", "Sr", "Sr", "Sr", "Sr", "Sr", "As", "As", "As", "As", "Al", "Sr", "Al", "Sr", "Al", "Al", "As", "As", "As", "As", "Ga", "Ga", "Ga", "Ga", "As", "As", "As", "As", "Al", "Al", "Al", "Al", "As", "As", "As", "As", "Ga", "Ga", "Ga", "Ga", "As", "As", "As", "As", "Al", "Al", "Al", "Al", "As", "As", "As", "As", "Ga", "Ga", "Ga", "Ga", "As", "As", "As", "As", "Al", "Al", "Al", "Al", "As", "Ga", "As", "As", "As", "Ga", "Sr", "Sr", "Ga", "Ga", "As", "As", "As", "As", "Sr", "Sr", "Sr", "Sr", "Sr", "Sr", "Si", "Si", "Si", "Si", "Sr", "Sr", "Sr", "Sr", "Si", "Si", "Sr", "Sr", "Sr", "Sr"], "cartesian_positions_angstrom": [[6.406, 1.935, -16.585], [7.253, 5.2, -16.38], [1.533, 1.139, -16.348], [5.561, 6.908, -16.36], [3.261, 2.819, -16.321], [2.317, 6.05, -16.264], [5.005, 4.698, -14.28], [0.886, 3.483, -14.166], [3.719, 0.526, -13.952], [7.906, 7.388, -13.643], [2.49, 5.723, -12.749], [1.534, 1.659, -11.901], [6.845, 4.387, -11.737], [5.721, 0.183, -11.579], [7.293, 1.969, -10.95], [4.094, 3.554, -10.946], [1.095, 4.783, -10.766], [2.828, 7.622, -10.275], [6.213, 6.277, -9.997], [1.685, 2.616, -9.416], [0.233, 6.186, -8.686], [4.235, 5.805, -8.553], [3.907, 1.94, -8.49], [7.583, 2.101, -8.455], [8.003, 4.189, -7.154], [8.051, 0.069, -7.116], [4.057, 7.898, -7.106], [4.058, 3.912, -7.021], [6.046, -0.014, -5.681], [6.059, 4.026, -5.638], [2.03, -0.012, -5.688], [1.987, 4.033, -5.697], [6.022, 6.022, -4.256], [6.022, 2.007, -4.256], [2.007, 6.022, -4.256], [2.007, 2.007, -4.256], [0.0, 6.022, -2.844], [0.0, 2.007, -2.844], [4.015, 6.022, -2.844], [4.015, 2.007, -2.844], [0.0, 0.0, -1.422], [0.0, 4.015, -1.422], [4.015, 0.0, -1.422], [4.015, 4.015, -1.422], [6.022, 0.0, 0.0], [6.022, 4.015, 0.0], [2.007, 0.0, 0.0], [2.007, 4.015, 0.0], [6.022, 6.022, 1.411], [6.022, 2.007, 1.411], [2.007, 6.022, 1.411], [2.007, 2.007, 1.411], [0.0, 6.022, 2.822], [0.0, 2.007, 2.822], [4.015, 6.022, 2.822], [4.015, 2.007, 2.822], [0.0, 0.0, 4.245], [0.0, 4.015, 4.245], [4.015, 0.0, 4.245], [4.015, 4.015, 4.245], [6.018, 0.055, 5.671], [6.026, 3.992, 5.64], [2.012, 0.05, 5.708], [2.004, 3.94, 5.674], [1.968, 5.992, 6.968], [6.016, 6.026, 7.001], [6.078, 2.048, 7.172], [1.996, 2.016, 7.259], [3.918, 5.735, 8.41], [4.839, 7.876, 8.914], [0.001, 5.819, 8.425], [4.085, 2.154, 8.724], [0.009, 2.099, 8.759], [7.192, 7.922, 9.282], [5.998, 4.352, 10.216], [1.958, 6.739, 10.67], [0.989, 3.424, 10.967], [4.542, 1.46, 11.351], [5.945, 7.374, 11.526], [2.208, 1.524, 11.963], [5.802, 2.821, 12.971], [1.676, 6.276, 13.575], [0.089, 0.887, 13.962], [6.983, 5.278, 14.105], [2.974, 3.704, 14.116], [4.095, -0.101, 14.189], [5.681, 2.506, 16.293], [1.606, 6.41, 16.536], [6.419, 7.357, 16.573], [0.752, 3.211, 16.605], [2.466, 1.609, 16.609], [4.82, 5.627, 16.63], [0.1, 0.961, 18.786], [4.156, 7.982, 18.775], [7.099, 4.943, 18.793], [3.141, 3.912, 18.786], [1.603, 6.44, 20.542], [5.624, 2.441, 20.657], [0.184, 3.924, 22.284], [7.114, 7.883, 22.25], [3.033, 0.938, 22.273], [4.123, 5.021, 22.287]]}, "structure_relaxed_in_r2scan": {"lattice_angstrom": [[8.029, 0.0, 0.0], [0.0, 8.029, 0.0], [-0.788, 0.438, 40.862]], "species": ["Sr", "Si", "Si", "Si", "Si", "Sr", "Sr", "Sr", "Sr", "Sr", "As", "As", "As", "As", "Al", "Sr", "Al", "Sr", "Al", "Al", "As", "As", "As", "As", "Ga", "Ga", "Ga", "Ga", "As", "As", "As", "As", "Al", "Al", "Al", "Al", "As", "As", "As", "As", "Ga", "Ga", "Ga", "Ga", "As", "As", "As", "As", "Al", "Al", "Al", "Al", "As", "As", "As", "As", "Ga", "Ga", "Ga", "Ga", "As", "As", "As", "As", "Al", "Al", "Al", "Al", "As", "Ga", "As", "As", "As", "Ga", "Sr", "Sr", "Ga", "Ga", "As", "As", "As", "As", "Sr", "Sr", "Sr", "Sr", "Sr", "Sr", "Si", "Si", "Si", "Si", "Sr", "Sr", "Sr", "Sr", "Si", "Si", "Sr", "Sr", "Sr", "Sr"], "cartesian_positions_angstrom": [[6.402, 1.945, -16.602], [7.265, 5.176, -16.361], [1.506, 1.127, -16.318], [5.54, 6.929, -16.332], [3.29, 2.83, -16.274], [2.329, 6.042, -16.32], [4.991, 4.72, -14.263], [0.909, 3.481, -14.171], [3.707, 0.502, -13.962], [7.908, 7.353, -13.688], [2.475, 5.728, -12.721], [1.538, 1.654, -11.899], [6.855, 4.391, -11.708], [5.753, 0.2, -11.58], [7.308, 1.96, -10.946], [4.11, 3.54, -10.949], [1.122, 4.762, -10.789], [2.857, 7.624, -10.29], [6.214, 6.282, -10.002], [1.682, 2.595, -9.421], [0.248, 6.179, -8.707], [4.245, 5.809, -8.544], [3.905, 1.939, -8.478], [7.56, 2.096, -8.455], [7.99, 4.19, -7.174], [8.052, 0.06, -7.135], [4.046, 7.895, -7.104], [4.054, 3.909, -7.023], [6.045, -0.014, -5.687], [6.059, 4.025, -5.641], [2.02, -0.013, -5.688], [1.977, 4.034, -5.705], [6.022, 6.022, -4.256], [6.022, 2.007, -4.256], [2.007, 6.022, -4.256], [2.007, 2.007, -4.256], [0.0, 6.022, -2.844], [0.0, 2.007, -2.844], [4.015, 6.022, -2.844], [4.015, 2.007, -2.844], [0.0, 0.0, -1.422], [0.0, 4.015, -1.422], [4.015, 0.0, -1.422], [4.015, 4.015, -1.422], [6.022, 0.0, 0.0], [6.022, 4.015, 0.0], [2.007, 0.0, 0.0], [2.007, 4.015, 0.0], [6.022, 6.022, 1.411], [6.022, 2.007, 1.411], [2.007, 6.022, 1.411], [2.007, 2.007, 1.411], [0.0, 6.022, 2.822], [0.0, 2.007, 2.822], [4.015, 6.022, 2.822], [4.015, 2.007, 2.822], [0.0, 0.0, 4.245], [0.0, 4.015, 4.245], [4.015, 0.0, 4.245], [4.015, 4.015, 4.245], [6.017, 0.046, 5.666], [6.023, 3.988, 5.624], [2.013, 0.056, 5.697], [2.006, 3.94, 5.668], [1.969, 6.001, 6.967], [6.022, 6.01, 7.004], [6.082, 2.05, 7.165], [1.996, 2.013, 7.26], [3.92, 5.735, 8.412], [4.848, 7.899, 8.863], [0.009, 5.787, 8.41], [4.089, 2.192, 8.709], [0.009, 2.106, 8.726], [7.196, 7.91, 9.291], [6.013, 4.36, 10.227], [1.952, 6.774, 10.664], [0.955, 3.436, 10.992], [4.568, 1.442, 11.341], [6.004, 7.356, 11.559], [2.226, 1.563, 11.961], [5.773, 2.805, 12.997], [1.675, 6.291, 13.562], [0.078, 0.888, 13.91], [6.962, 5.32, 14.054], [2.968, 3.722, 14.116], [4.107, -0.109, 14.162], [5.687, 2.51, 16.257], [1.597, 6.416, 16.515], [6.45, 7.35, 16.591], [0.769, 3.241, 16.637], [2.462, 1.593, 16.631], [4.796, 5.629, 16.64], [0.101, 0.973, 18.798], [4.176, 7.973, 18.786], [7.087, 4.953, 18.805], [3.14, 3.907, 18.806], [1.603, 6.436, 20.598], [5.618, 2.445, 20.67], [0.184, 3.917, 22.334], [7.102, 7.88, 22.303], [3.011, 0.947, 22.316], [4.138, 5.033, 22.331]]}}], "notes_on_the_results": {"notes": ["in cell 1 the two interfaces together are rich in the semiconductor's anions, as the search could choose among a face's endings and add atoms; a real contact with fewer to draw on could have another barrier", "in its cell the two crystals have mixed, so the interface isn't abrupt: the barrier there is that of the mixed layer found, and not of the contact's own crystal and face, and the interface energy includes the heat of that reaction, as far as this thin cell and short search let it go", "the search could add or remove atoms at the chemical potentials given, as if from a reservoir, and the interface energy includes what that gained; had the two crystals been their only source, with pure elements left over or the alloy's proportions shifted, the same cells would give −0.35 J/m², or less if those elements reacted in turn", "along (001) this ordered alloy is a stack of pure planes, and the search tried only three of each face's four endings, so which parent compound's layer meets the contact, and a surplus of up to a plane, may come from that limit or from only a slight preference"]}, "run_times": ["structure search with the learned potential PET-MAD (102 atoms): 485 s on 16 vCPUs (AMD EPYC).", "r²SCAN relaxation in our DFT code (102 atoms): 72 s on 16 vCPUs (AMD EPYC).", "r²SCAN single point in our DFT code (102 atoms): 304 s on 16 vCPUs (AMD EPYC)."]}